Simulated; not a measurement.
{"formula": "Ag2HgSiS4", "space_group": "Pmn2_1", "property": "spontaneous polarisation and its reversal", "method": {"name": "r²SCAN, by the Berry phase along a path from a relaxed non-polar structure, at 0 K", "program": "The DFT code, with our own scripts for that structure, the path, the branch and the barrier", "known_error": "No measurement tests this route's polarisation, but those of 22 ferroelectric phases were typically 28% from the measured ones in our tests."}, "notes": ["The polarisation by this route is the change from the reference, a non-polar structure halfway to the reversed crystal, on the one branch that the Berry phase follows over 7 points of a path from there to the crystal, which are interpolated and not relaxed. It is the charge that this route carries, and one that moves other atoms, or turns whole molecules, can give another size or the opposite sign.", "The reference was relaxed with its symmetry held, and is given with its own axes, origin and order of sites.", "The shifts of the crystal's sites run from the reference to the crystal, and are measured from the mean of the S atoms.", "The reference is the top of the path. Another route could be easier.", "The ideal field comes from the path's steepest slope of the energy against the polarisation, with the whole crystal turning over at once. Real crystals switch at far lower fields, by moving the walls between domains, if they don't break down first.", "The search went on to far references, which take a large shear, or a shift of over 1.2 Å for some atom or 0.56 Å as a root mean square.", "Of four far references that were found, DFT was given only the one that a learned potential, PET-OMat, chose after relaxing each itself. No value here is the potential's.", "Spin–orbit coupling, which the path leaves out, may narrow the gap along it, and if it closes the gap the polarisation doesn't hold.", "The tests that give the known error had no compound of Hg.", "The remaining notes are on the crystal's structure and ground state.", "r²SCAN puts Cu's and Ag's filled d levels too high, so such a compound's gap is typically 0.6 to 1.1 eV too narrow, and can close."], "caution": "Some of these results are doubtful; see the notes after them.", "structure": {"cell": {"a": 7.665, "b": 7.04, "c": 6.636}, "sites": [["Ag", "4b", 0.2412, 0.1707, 0], ["Hg", "2a", 0, 0.3673, 0.4858], ["Si", "2a", 0, 0.6756, 0.9825], ["S", "2a", 0, 0.3913, 0.8726], ["S", "2a", 0, 0.6852, 0.3037], ["S", "4b", 0.2252, 0.827, 0.8778]], "relaxed_in": "r²SCAN", "starting_structure": "a guess, made by putting other elements into another crystal's structure, and relaxing or resizing it with learned potentials"}, "values": {"spontaneous_polarisation_μC_per_cm2": null, "switching_barrier_upper_bound_meV_per_atom": 227, "polar_well_depth_upper_bound_meV_per_atom": 227, "ideal_switching_field_upper_bound_MV_per_cm": 45.4, "polarisation_by_this_route_μC_per_cm2": 61.2, "its_components_along_the_axes_μC_per_cm2": {"c": 61.2}, "quanta_between_branches_μC_per_cm2": {"c": 29.7}, "shifts_along_the_polarisation_Å": {"Ag": 0.94, "Hg": 0.85, "Si": 0.83, "S1": 0.1, "S2": -0.36, "S3": 0.13}, "reference_band_gap_eV": 0.41, "reference_energy_above_the_crystal_meV_per_atom": 227, "reference_structure": {"space_group": "Pmmn", "origin_choice": 2, "cell": {"a": 6.051, "b": 7.617, "c": 7.669}, "sites": [["Ag", "4e", 0.25, 0.5458, 0.1602], ["Hg", "2a", 0.25, 0.25, 0.6171], ["Si", "2b", 0.25, 0.75, 0.6935], ["S", "2a", 0.25, 0.25, 0.3053], ["S", "2b", 0.25, 0.75, 0.4253], ["S", "4e", 0.25, 0.5144, 0.8372]]}}, "ground_state": {"method": "r²SCAN", "program": "dft", "energy_above_hull_meV_per_atom": 0, "magnetic_order": "none"}, "notes_on_the_results": {"notes": ["The polarisation is given as this route's and not as the crystal's, since the route breaks covalent bonds of S and Si, and so doesn't show that a field could reverse the crystal.", "The path has a gap at every point that was calculated.", "A far one, in space group Pmna, lies 340 meV per atom above the crystal. It gives no polarisation, since it has no gap, or one under 0.15 eV, in r²SCAN (whose gaps are usually too narrow)."]}, "run_times": {"this_property": ["r²SCAN relaxation, 5 runs (16 atoms): from 7 s (54 k-points, 2 steps) to 19 s (54 k-points, 10 steps) on 16 vCPUs (AMD EPYC), summing to 67 s.", "r²SCAN single point with band energies, 6 runs (16 atoms): from 9 s (150 k-points, bands at 13 k-points) to 29 s (150 k-points, bands at 422 k-points) on 16 vCPUs (AMD EPYC), summing to 95 s.", "r²SCAN single point with band energies, 2 runs (16 atoms, 72 k-points): 16 s (bands at 7 k-points) and 18 s (bands at 18 k-points) on 4 vCPUs (AMD EPYC).", "r²SCAN single point with Berry-phase polarisation, 7 runs (16 atoms, 100 k-points): 67 to 93 s each on 4 vCPUs (AMD EPYC), summing to 9.8 min.", "The learned potential PET-OMat, screening of polarisation-switching paths (16 atoms, 4 paths): 39 s on 4 vCPUs (AMD EPYC).", "r²SCAN single point (16 atoms, 300 k-points): 11 s on 16 vCPUs (AMD EPYC).", "Together these used 90 vCPU-minutes."]}}